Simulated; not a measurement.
{"material": "amorphous Ti₀.₇Hf₀.₃O₁.₇₁N₀.₁₉ on InGaP₂", "family": "amorphous insulators on silicon, germanium and other cubic channels", "design": {"channel": "InGaP2", "host": "Ti", "guest": "Hf", "share": 0.3, "nitrogen": 0.1}, "what": "one cell of amorphous Ti₀.₇Hf₀.₃O₁.₇₁N₀.₁₉", "formula": "Hf11Ti25N6O63", "method": "Quenched from the melt with the learned potential PET-MAD, which also gave the vibrations, and relaxed with its cell in r²SCAN (our DFT code). The gap with vibrations is from one snapshot, so its difference from the gap at rest is noisy. A gap is at Γ. It passes over one filled level for every 20 anions, and up to as many empty ones that are spread over fewer than ten atoms. Our DFT code is version 0.2.0, and VASP is version 6.6.1, in our patched build r10. PET-MAD gives forces in two ways, as the gradient of its energy and by a quicker direct prediction, which needn't agree with it. This cell was quenched with the gradient, and the glasses in the method's own check against measurements with the direct forces. The optical permittivity is from r²SCAN in VASP.", "check_against_measurements": {"summary": "This method failed its check, against internal photoemission from one group on 12 channels and photoemission from seven groups on silicon. Between channels, a change in the insulator's conduction edge over the channel's valence edge was 0.68 eV off (root mean square), where 0.5 was allowed and predicting no change gives 0.70. A change of insulator was 0.69 eV off for electrons, against 0.64, and 0.87 for holes, against 0.92. Without silica, both were about twice as far off as predicting no change. Against internal photoemission, the conduction edges of insulators other than silica lay 0.5 eV too low on silicon, on average, and 0.5 eV too high on germanium. Barriers for holes were 0.7 eV too high on average, and Al₂O₃'s and HfO₂'s on silicon 0.9 to 2.3 eV too high. Nine of the alloy channels weren't compared, SiGe among them. The channel's gap, which the barrier for electrons subtracts, is unchecked, as are the density, the permittivity and the bonds.", "properties": {}}, "caveats": ["By our own rule, a cell is partly crystallised if its cations' strongest Bragg peak is over half a perfect crystal's. Glassy ones have 0.15 to 0.4 of it, and some lie between.", "The hybrid's gaps of these glasses can miss those of real films by about 2 eV either way. Silica's is 9.9 eV against a measured 8.9 (Afanas'ev and Stesmans, 2000)."], "quench_ps": 13.8, "partly_crystallised": false, "density_g_cm3": 4.945, "optical_permittivity_zz": 4.74, "gap_ev": {"r2scan": 3.205, "hse06": 4.3, "dielectric_dependent_pbe0": 4.711, "dielectric_dependent_pbe0_with_vibrations": 4.325}, "cations": {"Hf": {"anions_around": 6.182, "median_bond_angstrom": 2.101}, "Ti": {"anions_around": 4.92, "median_bond_angstrom": 1.904}}, "largest_force_left_ev_angstrom": 0.051, "structure_from_learned_potential": {"lattice_angstrom": [[11.26, 0.0, 0.0], [0.0, 11.26, 0.0], [0.0, 0.0, 11.26]], "sites_fractional": [["O", 0.8904, 0.5898, 0.4717], ["O", 0.2437, 0.1638, 0.8881], ["O", 0.3332, 0.977, 0.5024], ["O", 0.6999, 0.1783, 0.6457], ["O", 0.7685, 0.107, 0.852], ["O", 0.6389, 0.7493, 0.1418], ["Ti", 0.9994, 0.4604, 0.3842], ["Ti", 0.4338, 0.0956, 0.5088], ["Ti", 0.1276, 0.0396, 0.1971], ["O", 0.3873, 0.3685, 0.282], ["Ti", 0.6452, 0.8087, 0.5889], ["O", 0.7895, 0.2011, 0.075], ["N", 0.4031, 0.0474, 0.1472], ["Ti", 0.0769, 0.4642, 0.0869], ["Ti", 0.0541, 0.4434, 0.7146], ["O", 0.6798, 0.4531, 0.6382], ["Hf", 0.2171, 0.3389, 0.5268], ["O", 0.9245, 0.3215, 0.3758], ["O", 0.6793, 0.9515, 0.6769], ["O", 0.0971, 0.0066, 0.041], ["Hf", 0.3594, 0.4381, 0.0097], ["Hf", 0.5816, 0.4161, 0.7876], ["Ti", 0.8486, 0.3337, 0.9821], ["O", 0.3667, 0.2429, 0.5781], ["N", 0.5724, 0.021, 0.9278], ["O", 0.7957, 0.1306, 0.3779], ["Ti", 0.8891, 0.7578, 0.4208], ["O", 0.7125, 0.6673, 0.6377], ["O", 0.3093, 0.9383, 0.8741], ["N", 0.165, 0.2967, 0.7077], ["Hf", 0.8541, 0.2268, 0.7319], ["O", 0.6594, 0.5593, 0.2502], ["O", 0.4442, 0.0578, 0.694], ["O", 0.3043, 0.5016, 0.5052], ["Ti", 0.5039, 0.0111, 0.2704], ["O", 0.9969, 0.8236, 0.8168], ["Hf", 0.3538, 0.2294, 0.7642], ["N", 0.9242, 0.1162, 0.5816], ["O", 0.5364, 0.2334, 0.7958], ["Hf", 0.2985, 0.6137, 0.6524], ["O", 0.8157, 0.6812, 0.0208], ["O", 0.4719, 0.5424, 0.6686], ["O", 0.5182, 0.4683, 0.1015], ["Ti", 0.3268, 0.7523, 0.9305], ["Ti", 0.7356, 0.1838, 0.2349], ["Hf", 0.6685, 0.5735, 0.0613], ["Hf", 0.3364, 0.9022, 0.6747], ["O", 0.6334, 0.2967, 0.2584], ["O", 0.6495, 0.0551, 0.1884], ["O", 0.9985, 0.0773, 0.2891], ["Ti", 0.72, 0.0571, 0.9999], ["O", 0.1975, 0.6768, 0.3412], ["Ti", 0.4222, 0.9802, 0.9956], ["Ti", 0.6075, 0.0811, 0.7721], ["O", 0.1863, 0.3919, 0.9524], ["O", 0.4912, 0.8547, 0.2996], ["O", 0.554, 0.4549, 0.4378], ["O", 0.8128, 0.9361, 0.038], ["N", 0.1541, 0.5765, 0.757], ["O", 0.5805, 0.0318, 0.4637], ["O", 0.9691, 0.3441, 0.84], ["O", 0.9278, 0.5813, 0.7466], ["Ti", 0.9702, 0.1692, 0.419], ["Hf", 0.2808, 0.5209, 0.3163], ["O", 0.1994, 0.1854, 0.2018], ["O", 0.8676, 0.774, 0.2659], ["O", 0.3969, 0.3919, 0.833], ["O", 0.7972, 0.4488, 0.0666], ["O", 0.3935, 0.2686, 0.0589], ["O", 0.0314, 0.817, 0.4532], ["Hf", 0.751, 0.0479, 0.5331], ["Ti", 0.5463, 0.4379, 0.2712], ["O", 0.4373, 0.604, 0.2855], ["O", 0.432, 0.828, 0.0325], ["O", 0.8895, 0.3824, 0.6369], ["O", 0.7456, 0.3374, 0.8489], ["O", 0.1945, 0.9238, 0.2894], ["O", 0.2334, 0.4952, 0.1419], ["Ti", 0.0879, 0.1214, 0.655], ["O", 0.3513, 0.7432, 0.7679], ["O", 0.2597, 0.7635, 0.5616], ["Ti", 0.5585, 0.7066, 0.291], ["O", 0.6077, 0.6985, 0.4474], ["Ti", 0.7946, 0.7962, 0.1187], ["O", 0.4241, 0.1423, 0.3492], ["O", 0.0121, 0.1252, 0.8114], ["O", 0.0073, 0.3089, 0.05], ["O", 0.0273, 0.5728, 0.9862], ["O", 0.1646, 0.7713, 0.9406], ["Ti", 0.0467, 0.6724, 0.8531], ["Ti", 0.189, 0.8161, 0.4119], ["Ti", 0.3558, 0.2126, 0.2007], ["Ti", 0.5817, 0.5577, 0.5513], ["O", 0.0043, 0.5103, 0.2334], ["Hf", 0.1138, 0.9462, 0.8718], ["O", 0.0766, 0.4611, 0.5529], ["O", 0.4957, 0.8188, 0.6174], ["O", 0.1239, 0.1847, 0.4893], ["O", 0.6128, 0.5414, 0.8978], ["O", 0.1544, 0.3946, 0.3617], ["Ti", 0.1099, 0.2585, 0.9061], ["O", 0.785, 0.8676, 0.4879], ["Ti", 0.8319, 0.5377, 0.6281], ["N", 0.1699, 0.9898, 0.6916], ["O", 0.3636, 0.6063, 0.9618]]}, "structure_after_r2scan": {"lattice_angstrom": [[11.447, 0.141, -0.054], [0.141, 11.203, -0.07], [-0.054, -0.07, 11.137]], "sites_fractional": [["O", 0.8901, 0.5906, 0.4725], ["O", 0.2408, 0.1643, 0.8893], ["O", 0.3418, 0.9835, 0.5039], ["O", 0.7026, 0.1798, 0.647], ["O", 0.7721, 0.1047, 0.8515], ["O", 0.6392, 0.7471, 0.1438], ["Ti", 0.0007, 0.462, 0.3806], ["Ti", 0.4379, 0.1002, 0.5113], ["Ti", 0.1245, 0.0358, 0.2007], ["O", 0.3861, 0.3685, 0.2794], ["Ti", 0.6463, 0.8091, 0.5899], ["O", 0.7956, 0.1962, 0.0754], ["N", 0.4167, 0.0477, 0.1479], ["Ti", 0.0765, 0.4704, 0.0838], ["Ti", 0.0547, 0.4433, 0.7154], ["O", 0.6815, 0.4537, 0.6406], ["Hf", 0.2122, 0.3362, 0.5247], ["O", 0.9251, 0.3246, 0.373], ["O", 0.6791, 0.9535, 0.6754], ["O", 0.0967, 0.0098, 0.0421], ["Hf", 0.3543, 0.4382, 0.0102], ["Hf", 0.5794, 0.4163, 0.7859], ["Ti", 0.849, 0.3325, 0.9857], ["O", 0.363, 0.2449, 0.5811], ["N", 0.5793, 0.023, 0.9292], ["O", 0.7967, 0.1353, 0.3806], ["Ti", 0.8872, 0.7563, 0.4223], ["O", 0.7138, 0.6684, 0.6421], ["O", 0.3139, 0.9419, 0.8746], ["N", 0.1629, 0.2955, 0.7086], ["Hf", 0.8551, 0.2277, 0.7328], ["O", 0.6476, 0.5568, 0.2513], ["O", 0.4469, 0.0596, 0.6988], ["O", 0.2997, 0.4973, 0.5061], ["Ti", 0.5178, 0.015, 0.2763], ["O", 0.0052, 0.8313, 0.8104], ["Hf", 0.3521, 0.2295, 0.7676], ["N", 0.9244, 0.1157, 0.5811], ["O", 0.5357, 0.236, 0.7948], ["Hf", 0.2993, 0.6134, 0.6515], ["O", 0.8093, 0.6703, 0.0201], ["O", 0.4722, 0.541, 0.6675], ["O", 0.5144, 0.4645, 0.0995], ["Ti", 0.3299, 0.7551, 0.9304], ["Ti", 0.7393, 0.1832, 0.2337], ["Hf", 0.6639, 0.5711, 0.0626], ["Hf", 0.3418, 0.905, 0.6732], ["O", 0.6287, 0.2911, 0.2557], ["O", 0.6612, 0.0509, 0.19], ["O", 0.9945, 0.0767, 0.2868], ["Ti", 0.7276, 0.0517, 0.9985], ["O", 0.1743, 0.6652, 0.3449], ["Ti", 0.4314, 0.9806, 0.9937], ["Ti", 0.6114, 0.0849, 0.7725], ["O", 0.1828, 0.3959, 0.9491], ["O", 0.5003, 0.8604, 0.301], ["O", 0.5502, 0.4543, 0.4372], ["O", 0.816, 0.9245, 0.0323], ["N", 0.1558, 0.5779, 0.7525], ["O", 0.5852, 0.0372, 0.4598], ["O", 0.9666, 0.3471, 0.8407], ["O", 0.9324, 0.5849, 0.746], ["Ti", 0.9672, 0.1713, 0.4186], ["Hf", 0.2798, 0.5205, 0.3177], ["O", 0.2021, 0.1754, 0.2078], ["O", 0.8692, 0.768, 0.2652], ["O", 0.3935, 0.3939, 0.8326], ["O", 0.7901, 0.443, 0.0754], ["O", 0.3847, 0.2664, 0.0555], ["O", 0.0237, 0.8211, 0.461], ["Hf", 0.7535, 0.0483, 0.5322], ["Ti", 0.5402, 0.431, 0.2682], ["O", 0.4267, 0.6123, 0.2883], ["O", 0.4407, 0.8274, 0.0291], ["O", 0.8898, 0.3831, 0.637], ["O", 0.746, 0.3371, 0.8513], ["O", 0.1898, 0.9147, 0.2913], ["O", 0.2296, 0.4971, 0.1419], ["Ti", 0.0881, 0.1218, 0.653], ["O", 0.3528, 0.7437, 0.766], ["O", 0.2631, 0.7642, 0.5561], ["Ti", 0.5545, 0.7035, 0.2922], ["O", 0.6064, 0.6958, 0.4493], ["Ti", 0.7919, 0.789, 0.1179], ["O", 0.426, 0.1462, 0.3507], ["O", 0.014, 0.1268, 0.8106], ["O", 0.009, 0.3134, 0.0507], ["O", 0.0293, 0.5831, 0.9841], ["O", 0.1696, 0.7772, 0.9389], ["Ti", 0.0523, 0.6788, 0.8488], ["Ti", 0.1758, 0.8075, 0.4131], ["Ti", 0.3548, 0.2061, 0.1987], ["Ti", 0.583, 0.5558, 0.5522], ["O", 0.0002, 0.5119, 0.229], ["Hf", 0.1197, 0.9513, 0.871], ["O", 0.0736, 0.4575, 0.5519], ["O", 0.4985, 0.8199, 0.6189], ["O", 0.1201, 0.1836, 0.4882], ["O", 0.6068, 0.5422, 0.8977], ["O", 0.1539, 0.3939, 0.3575], ["Ti", 0.1085, 0.2612, 0.9059], ["O", 0.78, 0.8656, 0.4858], ["Ti", 0.8331, 0.5392, 0.63], ["N", 0.1749, 0.9921, 0.6891], ["O", 0.3604, 0.6079, 0.966]]}, "run_times": ["r²SCAN and HSE06 on the channel's crystal in our DFT code (8 atoms): 85 s on 16 vCPUs (Intel Xeon).", "melt and quench of the insulator on the channel with PET-MAD, 10 runs (233 atoms): 1,089 to 1,307 s each on 16 vCPUs (AMD EPYC).", "r²SCAN relaxation of the stack in our DFT code, 10 runs (233 atoms): 223 to 897 s each on 16 vCPUs (AMD EPYC, Intel Xeon).", "melt, quench and vibrations of the glass with PET-MAD, on its energy's gradient, 6 runs (105 atoms): 2,500 to 2,729 s each on 4 vCPUs (Intel Xeon).", "r²SCAN relaxation of the glass in our DFT code, 6 runs (105 atoms): 163 to 326 s each on 16 vCPUs (AMD EPYC).", "levels of the glass in our DFT code, once with HSE06 and twice with dielectric-dependent PBE0, 6 runs (105 atoms): 352 to 493 s each on 16 vCPUs (AMD EPYC)."]}